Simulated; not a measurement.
{"material": "amorphous Ge₂₉As₂₂Sb₁₉Te₃₀", "nominal_atomic_percent": {"As": 22.0, "Ge": 29.0, "Sb": 19.0, "Te": 30.0}, "how_its_cells_were_made": "A learned potential (a NEP) cooled 6 melts of about 99 atoms (starting temperature 1200 K) at 0.7 K/ps, under 0.3 GPa, and another, PET-MAD, annealed them. VASP, in r²SCAN+rVV10 without spin, then relaxed each glass's atoms and volume at 0 K. The melts were cooled under a load, which was chosen to bring six trial glasses near their measured densities. So fast a quench leaves more disorder than a real glass has, and the composition may really crystallise or unmix.", "cell": "Number 2 of 6. One cell's values scatter about the glass's.", "atoms_in_the_cell": {"As": 22, "Ge": 29, "Sb": 18, "Te": 30}, "structure": {"method": "A learned potential's quench, last relaxed in r²SCAN+rVV10 by our DFT code.", "cubic_cell_side_angstrom": 14.35, "positions_angstrom": {"As": [[12.65, 12.52, 1.64], [11.23, 0.17, 4.46], [6.47, 0.32, 2.07], [10.26, 2.36, 4.12], [7.37, 1.05, 4.23], [0.39, 13.99, 10.39], [8.78, 9.8, 9.07], [11.0, 8.34, 11.89], [9.01, 7.79, 10.46], [8.44, 5.11, 2.57], [8.6, 14.11, 0.92], [12.33, 3.48, 3.36], [4.02, 0.64, 11.49], [6.51, 6.74, 13.52], [8.9, 3.6, 0.25], [5.27, 9.19, 11.04], [9.02, 12.18, 2.46], [4.39, 3.19, 3.68], [8.8, 11.85, 10.49], [8.25, 9.95, 4.67], [12.19, 2.36, 1.12], [12.47, 9.76, 10.5]], "Ge": [[13.73, 0.44, 1.39], [0.08, 7.27, 4.47], [11.8, 2.13, 9.75], [2.92, 6.28, 12.08], [0.84, 13.04, 12.61], [6.32, 9.86, 8.94], [5.09, 12.77, 11.33], [3.38, 6.33, 1.74], [10.03, 8.45, 1.11], [7.95, 7.13, 1.19], [11.25, 11.9, 10.01], [6.01, 2.02, 10.89], [9.83, 1.77, 1.61], [8.41, 10.73, 12.72], [10.58, 10.1, 13.7], [10.03, 3.37, 6.55], [2.76, 3.62, 12.01], [0.93, 0.86, 13.82], [7.37, 8.57, 12.11], [3.06, 13.78, 3.52], [12.59, 4.16, 6.73], [11.51, 0.07, 6.91], [10.92, 5.44, 2.8], [1.55, 10.16, 2.16], [5.47, 4.79, 2.1], [2.33, 2.85, 2.41], [6.01, 4.42, 12.05], [8.99, 13.51, 4.52], [12.28, 14.11, 10.63]], "Sb": [[5.04, 0.56, 5.43], [8.79, 11.82, 6.58], [2.31, 10.01, 9.78], [3.22, 0.63, 8.94], [6.33, 11.94, 2.45], [6.31, 3.05, 0.03], [13.22, 11.41, 13.57], [9.84, 2.55, 12.27], [4.0, 7.9, 14.01], [5.83, 1.64, 8.09], [11.81, 8.7, 8.09], [5.38, 12.06, 5.64], [4.76, 4.29, 7.93], [0.98, 6.34, 8.47], [10.62, 9.48, 3.59], [6.93, 6.24, 4.47], [8.28, 7.92, 6.38], [3.81, 5.19, 5.35]], "Te": [[8.48, 4.6, 10.95], [13.54, 1.67, 7.52], [3.29, 1.46, 0.39], [2.28, 3.4, 9.22], [5.49, 8.51, 6.92], [1.12, 4.97, 1.45], [0.74, 1.01, 3.65], [13.94, 11.22, 3.52], [11.17, 6.96, 4.96], [0.45, 11.88, 8.82], [0.13, 2.82, 12.25], [0.58, 9.05, 0.04], [12.85, 5.29, 9.21], [7.91, 0.53, 11.9], [6.24, 11.89, 13.8], [6.29, 8.52, 2.6], [0.12, 8.74, 6.95], [2.89, 11.36, 12.24], [2.61, 11.89, 5.37], [11.6, 11.6, 7.28], [0.92, 4.89, 5.65], [2.9, 12.25, 1.33], [11.58, 13.99, 13.14], [2.74, 8.22, 3.68], [7.83, 4.65, 6.97], [5.59, 12.4, 8.6], [9.57, 1.35, 8.23], [11.92, 6.68, 0.79], [0.86, 7.82, 11.11], [4.66, 6.82, 10.13]]}}, "density": {"method": "The volume that VASP's r²SCAN+rVV10 gave after the learned potential's quench.", "known_error": "It was about 4% under the measured density in 32 chalcogenide glasses and films.", "g_per_cm3": 5.49}, "thermal_conductivity": {"method": "Calculated by the harmonic theory of Allen and Feldman, in r²SCAN+rVV10 without spin, by our plane-wave PAW DFT code. That relaxed the cell's atoms again at its volume, to 0.003 eV/Å, and found its force constants by perturbation theory, at 300 eV and Γ. They were interpolated to 4×4×4 wavevectors. The long-ranged forces of the Born charges are left out in this cell, where the filled and empty levels at that k-point, which may be a defect's, lie within 0.5 eV, and the levels there are smeared by 0.05 eV. A mode's diffusivity sums its couplings to the others by the heat flux, and we gave that sum's delta function a Gaussian's standard deviation of 0.37 meV, which is four spacings of the lower half of the modes. The modes have Bose–Einstein statistics, and the structure is frozen at every temperature. Anharmonicity, the long free paths of sound waves, any electrons' heat and a film's interfaces are left out.", "known_error": "It usually reads low, and it failed its check on changes. For about 35 chalcogenide glasses and films at room temperature, it gave a median of about 0.75 of the measured value, and 0.6 to 1.15 for eight in ten. Most bulk selenides read about 0.7, as did Ge₂Sb₂Te₅, the best-measured film, while one laboratory's films and two Te-rich glasses mostly read high. It followed the changes among bulk Ge–Ga–Se glasses, but among like tellurides it did worse than assuming none. Other temperatures are unchecked, and many such glasses soften or crystallise below 600 K.", "at_300_k_w_per_m_k": 0.164, "along_x_y_and_z_at_300_k_w_per_m_k": [0.151, 0.172, 0.167], "by_temperature_w_per_m_k": {"100 K": 0.151, "150 K": 0.159, "200 K": 0.161, "250 K": 0.163, "300 K": 0.164, "400 K": 0.164, "500 K": 0.165, "600 K": 0.165}}, "run_times": ["r²SCAN+rVV10 relaxation, perturbation theory and Allen–Feldman sums in our DFT code (99 atoms): 1,018 s on 16 vCPUs (AMD EPYC)."]}